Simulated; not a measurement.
{"step": "Ni(tmeda)* → Ni* + tmeda*", "abbreviations": {"tmeda": "tetramethylethylenediamine, C6H16N2"}, "face": "Ni₂Al₃(10-11)", "about": "Part of a network of reactions for the thermal atomic layer deposition of Ni2Al3 on itself. The slab was cut from the crystal at rev-vdW-DF2's lattice (a = 4.023, c = 4.895 Å), and is 8.5 Å thick, with its lowest 56% of atoms held and Al outermost. In rev-vdW-DF2 it had the lowest surface energy of 27 endings of 9 low-index faces that aren't polar, each in its smallest cell, at chemical potentials midway between those of the film's equilibria with its two neighbouring solids. In rev-vdW-DF2's tests of this slab with Cl, CO and an adatom, a finer k-mesh than the energies' moved an energy of adsorption by up to 0.01 eV (0.9%), a wider cell (where the site was the same) by 0.01 eV (0.9%), and more held layers by 0.04 eV (2.9%), where the percentages are of those energies' mean size.", "method": "Plane-wave PAW DFT in our DFT code. rev-vdW-DF2 made the structures and vibrations, from starts that learned potentials proposed, and r²SCAN+rVV10, optB88-vdW and RPBE are single points on those structures. optB88-vdW is close kin to rev-vdW-DF2, so their agreement shows little, and RPBE has no dispersion, so it binds large fragments too weakly. A star marks what is adsorbed. Each fragment is alone in its cell on a clean face, where a film that grows is crowded and rough. Energies are electronic, with no zero-point energy unless they say so. The slab is Al60Ni30, with its lowest 50 atoms held, in a cell of 1.21 nm² by 27.5 Å, with a dipole correction. Its k-mesh is 2×2 shifted for structures and 3×3 for energies, which are extrapolated from a Gaussian smearing of 0.2 eV. Each energy had a search for lower electronic states. rev-vdW-DF2's also tested for a magnet, and the other methods have spin only where it found one. Wavenumbers are with the slab held still, so by the reduced mass the stretch of a bond to one of its atoms is too low, by up to about half where that atom is much the lighter. Reactants and products are each at their lowest found, and apart, from runs that aren't among those timed here. Atoms count as bonded within 1.22 times the sum of their covalent radii plus 0.1 Å, and hollows of different stacking aren't told apart.", "search": "The learned potential PET-MAD began 32 scans, and refined the lowest, which it also tried at 24 other places. Another learned potential climbed from 32 copies of the lowest tops. DFT tried 3 of the lowest paths, and a lower one may exist. Moves between sites and conformers are taken to be faster than the step. One calculator jumped between all these structures, which is the likely cause of any warning on its trajectory's energy.", "known_errors": ["Against 15 barriers of small molecules on Ru, Rh, Ir and NiAl, derived from measurements (three are those of functionals that match molecular beams, one of them RPBE), the mean absolute error was 0.41 eV (46% of the mean size) in rev-vdW-DF2, 0.50 (55%) in r²SCAN+rVV10, 0.35 (39%) in optB88-vdW and 0.16 (18%) in RPBE. On average rev-vdW-DF2 put the 7 from the gas 0.56 eV (77%) too low, the 5 splittings on the surface 0.29 eV (31%) too low and the 3 recombinations 0.28 eV (22%) too high. In rev-vdW-DF2, 29 differences between them of over 0.2 eV (0.87 on average) were 58% off, and 86% had the right sign. So rev-vdW-DF2 missed our pass mark (0.2 eV and 25%, with differences under 50% off and 85% right in sign). RPBE met it. Trends between faces are barely tested. No measured case had a halogen, a precursor or a large ligand, or was on Mo or a silicide.", "In all 26 whole reactions that were checked against tabulated enthalpies (of metal halides, carbonyls and RuO₄), all four methods put the way from the gaseous precursor to the film too far uphill, by a mean 1.6 to 1.9 eV a molecule (47% to 57% of the mean size). Their spread doesn't show this error, and how it's shared among the steps is unknown.", "A random 162 steps were searched again on PET-MAD alone, about three times as hard and from another seed. In rev-vdW-DF2 its top was over 0.1 eV lower (about 14% of a typical barrier) in 24, and that much higher in 11. Only 10 of the lower ones were converged saddles that lead to the products, and those were at most 0.5 eV lower.", "As a test of the program alone, VASP made r²SCAN+rVV10 single points on the same structures for 1099 steps of smaller fragments without spin. Its barriers differed from our DFT code's by a mean 0.004 eV (0.6% of their mean size), and by at most 0.03."], "outcome": "The top is a saddle that was converged on DFT's forces, with a negative curvature along its mode. DFT relaxations from its two sides gave the structures before and after it. Those could stop at 0.05 eV/Å, so either may be a shelf and no true minimum.", "top_above_the_reactants_eV": {"rev-vdW-DF2": 1.31, "r²SCAN+rVV10": 1.5, "optB88-vdW": 1.35, "RPBE": 1.44, "range": "0.19 eV, 14% of their mean size (0.19 eV without RPBE)"}, "reaction_energy_eV": {"rev-vdW-DF2": 0.19, "r²SCAN+rVV10": 0.38, "optB88-vdW": 0.19, "RPBE": 0.31, "range": "0.19 eV, 71% of their mean size (0.19 eV without RPBE)", "signs": "agree"}, "rates": {"about": "By transition-state theory, at kT/h over the highest in free energy of the top and the two sides, with no tunnelling, diffusion or count of equivalent paths. Where two fragments meet, a constant is per site, and is to be multiplied by both coverages. The adsorbate's atoms vibrate harmonically on a rigid slab, with imaginary modes and those under 50 cm⁻¹ raised to that, which understates the entropy of what is loosely bound.", "°C": [200, 300, 400], "forward": {"rev-vdW-DF2_zero_point_change_to_the_top_eV": -0.02, "rev-vdW-DF2_prefactor_over_the_top_at_300_°C_per_s": "2.7e+12", "log10_rate_constant_per_s": {"rev-vdW-DF2": [-1.3, 1.1, 2.8], "r²SCAN+rVV10": [-3.3, -0.6, 1.4], "optB88-vdW": [-1.8, 0.7, 2.5], "RPBE": [-2.7, -0.1, 1.8], "range": [2.0, 1.7, 1.4], "range_without_RPBE": [2.0, 1.7, 1.4]}}, "backward": {"rev-vdW-DF2_zero_point_change_to_the_top_eV": -0.03, "rev-vdW-DF2_prefactor_over_the_top_at_300_°C_per_s": "2.1e+13", "log10_rate_constant_per_s": {"rev-vdW-DF2": [1.6, 3.7, 5.1], "r²SCAN+rVV10": [1.6, 3.7, 5.2], "optB88-vdW": [1.2, 3.3, 4.8], "RPBE": [1.5, 3.6, 5.1], "range": [0.4, 0.4, 0.4], "range_without_RPBE": [0.4, 0.4, 0.4]}}}, "in_rev-vdW-DF2": {"apart": {"Ni(tmeda)*": "Ni to 4 Al", "Ni*": "Ni to 4 Al", "tmeda*": "N to 1 Al (×2)"}, "along_the_path": {"before": {"eV_against_the_top_on_the_structures_mesh": -1.3, "parting_Ni1–N17_Å": 2.18, "bonded": "Ni to 4 Al"}, "top": {"eV_against_the_top_on_the_structures_mesh": 0.0, "parting_Ni1–N17_Å": 2.75, "bonded": "Ni to 4 Al and 1 Ni; N to 1 Al"}, "after": {"eV_against_the_top_on_the_structures_mesh": -1.12, "parting_Ni1–N17_Å": 4.17, "bonded": "Ni to 8 Al and 1 Ni; N to 1 Al (×2)"}}, "at_the_top": {"bonds_to_the_slab_Å": {"Ni1–Al(s)": [2.28, 2.29, 2.32, 2.45], "Ni1–Ni(s)": [2.73], "N6–Al(s)": [2.25]}, "own_bonds_Å": {"C2–N6": 1.48, "N6–C7": 1.48, "N6–C11": 1.5, "C11–C14": 1.53, "C14–N17": 1.47, "N17–C18": 1.46, "N17–C22": 1.46}, "bader_charge_e": -1.72, "bader_charges_e": {"Ni1": -1.53, "C2": 0.28, "N6": -1.08, "C7": 0.28, "C11": 0.28, "C14": 0.33, "N17": -0.93, "C18": 0.32, "C22": 0.31}, "work_function_eV": {"clean": 3.87, "with_it": 2.92}, "d_band_centre_of_the_bonded_atoms_when_clean_eV": -2.16, "largest_move_of_a_slab_atom_Å": 1.04, "wavenumbers_cm-1": "81i 42 65 73 85 110 137 150 159 192 219 225 247 254 288 302 311 320 352 378 435 454 477 531 786 805 878 965 992 1005 1019 1024 1063 1070 1086 1129 1134 1156 1176 1209 1244 1286 1307 1342 1372 1380 1395 1403 1408 1411 1420 1421 1426 1431 1435 1443 1446 1450 1452 2801 2822 2834 2886 2898 2903 2937 2949 2950 2970 2981 2986 2990 2998 3017 3020", "structure_Å": "Ni1 0.00 0.00 0.29; C2 0.66 -3.94 2.77; H3 1.65 -3.62 2.39; H4 0.74 -4.17 3.85; H5 0.36 -4.87 2.25; N6 -0.34 -2.88 2.53; C7 -1.64 -3.37 3.05; H8 -1.58 -3.51 4.15; H9 -2.45 -2.66 2.82; H10 -1.88 -4.33 2.58; C11 0.13 -1.69 3.31; H12 0.41 -2.04 4.32; H13 1.04 -1.34 2.81; C14 -0.88 -0.54 3.42; H15 -1.79 -0.76 2.85; H16 -1.19 -0.43 4.49; N17 -0.38 0.74 2.91; C18 0.88 1.16 3.52; H19 1.16 2.14 3.11; H20 1.70 0.46 3.29; H21 0.79 1.25 4.63; C22 -1.39 1.76 3.17; H23 -1.07 2.72 2.73; H24 -2.35 1.47 2.72; H25 -1.53 1.91 4.27; Ni(s) -2.10 -1.13 -1.06; Al(s) -1.90 1.15 -0.27; Al(s) 2.07 -1.24 -0.12; Al(s) 1.79 1.39 0.04; Al(s) -0.36 -2.29 0.36"}}, "notes_on_the_results": {"doubts": ["The top moves an atom of the slab by 1.04 Å, so it doesn't simply lie on the face as that was cut."]}, "run_times": ["a search for a fragment's poses with the learned potential PET-MAD (115 atoms): 895 s on 16 vCPUs (AMD EPYC).", "a search for a step's saddles with the learned potential PET-MAD (115 atoms): 3,169 s on 16 vCPUs (AMD EPYC).", "rev-vdW-DF2 search for a saddle and its ends in our DFT code, with the learned potential PET-MAD choosing the steps, 2 runs (115 atoms): 727 to 1,615 s each on 16 vCPUs (AMD EPYC, Intel Xeon).", "rev-vdW-DF2 relaxation of a slab in our DFT code (90 atoms): 31 s on 16 vCPUs (AMD EPYC).", "rev-vdW-DF2 single point on a slab in our DFT code, with a search for lower electronic states, 3 runs (90 to 115 atoms): 22 to 587 s each on 16 vCPUs (AMD EPYC, Intel Xeon).", "r²SCAN+rVV10 single point on a slab in our DFT code, with a search for lower electronic states, 2 runs (90 to 115 atoms): 209 to 250 s each on 16 vCPUs (Intel Xeon).", "optB88-vdW single point on a slab in our DFT code, with a search for lower electronic states, 2 runs (90 to 115 atoms): 60 to 123 s each on 16 vCPUs (AMD EPYC, Intel Xeon).", "RPBE single point on a slab in our DFT code, with a search for lower electronic states, 2 runs (90 to 115 atoms): 40 to 205 s each on 16 vCPUs (Intel Xeon).", "searches for saddles and their ends with a learned potential, and not DFT (115 atoms): 27 s on one shared H100.", "rev-vdW-DF2 force constants of an adsorbate by finite differences in our DFT code, 5 runs (115 atoms): 439 to 1,305 s each on 16 vCPUs (AMD EPYC, Intel Xeon)."]}